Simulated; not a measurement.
{"formula": "Sr6IrSb2", "space_group": "P-62m", "property": "orbital make-up of the electronic states", "method": {"name": "r²SCAN+rVV10, with Löwdin's projections of the states", "program": "our DFT code", "known_error": "In our tests on 61 crystals, our DFT code and VASP agreed within 0.05 eV on a centre and 1 point on a share nine times in ten, but another choice of orbitals often changes a share by 10 to 60% of itself, and typically moves a centre by 0.1 eV, or by 0.3 for an early metal's d and 0.7 for a metal's p."}, "notes": ["Our DFT code projects the states on free atoms' orbitals, made orthogonal by Löwdin's method, and our own script averages over energy, so counts and shares are approximate.", "A shell's centre is the mean energy of the middle 80% of its filled states, over all its element's atoms, and its marks are the means around their 10% and 90% points. Its count includes its share of the bonds, so a formally empty shell has one too.", "Energies are from the Fermi level, and states are counted down to −12 eV, or −17 for Sb 5s and Sb 5p. A shell may have gaps between its marks, so its centre is a mean and needn't be a level. Weight in a distant band can pull a mark far out, and the centre too.", "Densities of states are of both spins, and are converged to about 5%, except beside narrow peaks and in dips. Those at the Fermi level are averaged over about 0.1 eV, so beside a steep edge they take in its tail.", "The rest of the states lies in shells that aren't named, such as most elements' outer s, or in no orbital, as between the atoms. Most metals' empty p shells aren't projected on, so their neighbours' counts and shares take in part of that weight.", "The empty d shell of Sr is projected on for the shares, and not for the counts.", "The d shell of Sr is wide enough to take in part of the neighbours' states, so its weight at the Fermi level can be too high.", "These states are calculated without spin–orbit coupling, which would split Ir 5d and Sb 5p.", "The remaining notes are on the crystal's structure and ground state.", "r²SCAN+rVV10 can give a metal moments that are too large, or that the real one lacks, and can choose the wrong order."], "caution": "The crystal's structure or ground state is in some doubt; see the notes after the results.", "values": {"filled_shells": {"Ir 5d": {"electrons_per_atom": 8.8, "centre_eV": -1.85, "lower_mark_eV": -2.1, "upper_mark_eV": -1.7}, "Sb 5s": {"electrons_per_atom": 1.8, "centre_eV": -9.39, "lower_mark_eV": -9.6, "upper_mark_eV": -8.2}, "Sb 5p": {"electrons_per_atom": 4.9, "centre_eV": -2.56, "lower_mark_eV": -3.4, "upper_mark_eV": -1.6}}, "states_at_the_fermi_level_per_eV_per_atom": 0.38, "mean_states_per_eV_per_atom_in_ranges_from_the_fermi_level": {"−1.5 to 0 eV": 0.23, "−0.3 to 0 eV": 0.24, "0 to 0.3 eV": 0.83, "0 to 1.5 eV": 0.92}, "shares_at_the_fermi_level_percent": {"Sr 4d": 60, "Sb 5p": 6, "Ir 5d": 3, "Sb 5s": 1, "the rest": 30}, "states_at_the_fermi_level_per_eV_per_atom_of_its_element": {"Sr 4d": 0.34, "Ir 5d": 0.098, "Sb 5s": 0.013, "Sb 5p": 0.1}}, "structure": {"cell": {"a": 8.65, "c": 4.749}, "sites": [["Sr", "3f", 0.4018, 0, 0], ["Sr", "3g", 0.7585, 0, 0.5], ["Ir", "1a", 0, 0, 0], ["Sb", "2d", "1/3", "2/3", 0.5]], "relaxed_in": "r²SCAN+rVV10", "starting_structure": "a calculated one from the Alexandria database"}, "ground_state": {"method": "r²SCAN+rVV10", "program": "our DFT code", "energy_above_hull_meV_per_atom": 65, "magnetic_order": "antiferromagnetic"}, "notes_on_the_results": {"notes": ["Within 1.5 eV of the Fermi level the density of states, per eV and atom and averaged over about 0.1 eV, is highest (1.41) at +1.10 eV. Unaveraged, it is under 0.002, as in a gap or a very light band, from about −1.38 to −1.08 eV.", "The remaining notes are on the crystal's structure and ground state.", "The ground state leaves out spin–orbit coupling, which is strong on Ir, and can change or remove the moments, and with them the order and any gap."]}, "run_times": {"this_property": ["Our DFT code, r²SCAN+rVV10 single point with density of states, 4 runs (18 atoms, 100 k-points, 567-point k-mesh for the density of states, spin-polarised): 2.1 to 2.3 min each on 16 vCPUs (AMD EPYC), summing to 8.8 min.", "Of these, the runs added for the analysis of the shells (methods run: r²SCAN+rVV10) used 72 vCPU-minutes.", "Of these, the runs added for the analysis of the Fermi level (methods run: r²SCAN+rVV10) used 69 vCPU-minutes.", "A calculation may also rest on runs that weren't added for it."]}}